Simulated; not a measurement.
{"formula": "MgPdF4", "space_group": "Cmmm", "property": "refractive index and optical absorption", "method": {"name": "r²SCAN by independent particles, moved to HSE06's gap, without excitons, local fields, phonons or spin–orbit coupling", "program": "dft", "known_error": "We have no test on magnets, and in our tests on 54 other crystals with direct gaps over 1.2 eV, it missed the refractive index measured below the gap by 3% on average."}, "notes": ["In a magnet one shift for all transitions is crude, and those within an ion's own shell, which colour many such crystals, are missing.", "The onsets share the error of HSE06's gap. In our one test on a magnet of a 4d or 5d metal HSE06's gap was about 2 eV wider than the measured one, and in 44 magnetic insulators of 3d metals it missed by 0.7 eV on average.", "The remaining notes are on the crystal's structure and ground state.", "r²SCAN can choose the wrong magnetic order, or give one to a crystal that really has none."], "caution": "Some of these results are doubtful; see the notes after them.", "values": {"refractive_index_at_long_wavelengths": 1.56, "electronic_permittivity": 2.45, "refractive_index_at_589_nm": 1.59, "refractive_index_at_589_nm_by_polarisation": {"along a": 1.61, "along b": 1.56, "along c": 1.59}, "birefringence_at_long_wavelengths": 0.039, "birefringence_at_589_nm": 0.05, "abbe_number": 36, "onset_of_direct_absorption_at_1_per_μm_eV": 4.18, "onset_above_band_gap_eV": 0.22, "onset_of_direct_absorption_at_10_per_μm_eV": 4.35, "direct_absorption_at_589_nm_per_μm": 0, "efficiency_of_an_ideal_solar_cell_0.5_μm_thick_by_direct_absorption_percent": 0.0}, "structure": {"cell": {"a": 6.847, "b": 6.899, "c": 3.179}, "sites": [["Mg", "2a", 0, 0, 0], ["Pd", "2c", 0.5, 0, 0.5], ["F", "4h", 0.1827, 0, 0.5], ["F", "4i", 0, 0.2855, 0]], "relaxed_in": "r²SCAN", "starting_structure": "a calculated one from the Alexandria database"}, "ground_state": {"method": "r²SCAN", "program": "dft", "energy_above_hull_meV_per_atom": 34, "magnetic_order": "antiferromagnetic"}, "notes_on_the_results": {"notes": ["Every transition is moved up by 1.78 eV, which makes the least direct gap 4.01 eV, as in HSE06. The band gap in HSE06 is 3.96 eV, and without phonons nothing is absorbed between the two.", "The transition across r²SCAN's least direct gap is weak: its Kane energy 2|p|²/m is 0.01 eV, as a mean over polarisations (0.00 along a, 0.00 along b and 0.03 along c). No transition at that point up to 3.0 eV higher has a mean Kane energy of 1 eV.", "Some polarisation reaches 1 per μm at 4.16 eV, and at 4.26 eV all of them do, a spread of 0.11 eV. By axis, it is first reached at 4.16 eV along a, 4.24 eV along b and 4.21 eV along c.", "Up to 11 eV, the mean ε₂, smoothed, has peaks of 1.3 at 4.4 eV and 2.9 at 7.7 eV.", "The order of its spins splits polarisations that the given structure makes alike, so the spread of the onsets is unsure, and the birefringence may owe something to that order.", "The remaining notes are on the crystal's structure and ground state.", "Without a U, the gap in r²SCAN of a compound with moments on an open d shell can be several times too narrow."]}, "run_times": {"this_property": ["HSE06 single point with band energies (12 atoms, 70 k-points, bands at 8 k-points, spin-polarised): 38 s on 16 vCPUs (AMD EPYC).", "r²SCAN single point with independent-particle optics, 2 runs (12 atoms, 256 k-points, spin-polarised): 16 s (1 k-point for the optics, 28 empty bands) and 2.7 min (44 empty bands) on 16 vCPUs (AMD EPYC).", "Together these used 57 vCPU-minutes."]}}